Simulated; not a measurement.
{"material": "amorphous Zr₃₆La₂₆Nb₂₃Y₁₅ oxide", "nominal_atomic_percent": {"La": 8.93, "Nb": 7.9, "O": 65.64, "Y": 5.15, "Zr": 12.37}, "how_its_cells_were_made": "The learned potential PET-MAD-S 1.6 cooled 6 melts of about 100 atoms (starting temperature 3800 to 4400 K) at 84 to 96 K/ps, with its pressure corrected to DFT's, to 45% of their starting temperature, and then to 300 K in a few ps. VASP, in r²SCAN+rVV10 without spin, then relaxed each glass's atoms and volume at 0 K. Springs kept the hot anions from pairing. So fast a quench leaves more disorder than a real glass has, and the composition may really crystallise or unmix.", "cell": "Number 4 of 6. One cell's values scatter about the glass's.", "atoms_in_the_cell": {"La": 9, "Nb": 8, "O": 65, "Y": 5, "Zr": 12}, "structure": {"method": "A learned potential's quench, last relaxed in r²SCAN+rVV10 by our DFT code.", "cubic_cell_side_angstrom": 11.006, "positions_angstrom": {"La": [[9.6, 10.36, 7.74], [7.56, 4.25, 10.59], [7.07, 4.79, 4.99], [7.3, 0.21, 4.71], [3.77, 3.37, 10.32], [0.64, 5.32, 0.2], [3.46, 10.23, 8.48], [0.45, 5.19, 4.61], [9.55, 6.2, 7.92]], "Nb": [[2.47, 6.3, 8.26], [1.42, 2.31, 1.94], [9.06, 2.89, 2.79], [1.52, 8.95, 6.02], [6.42, 1.77, 7.9], [6.36, 8.01, 6.14], [3.8, 5.15, 2.5], [5.95, 10.4, 10.79]], "O": [[9.18, 1.0, 3.31], [2.82, 5.74, 4.06], [1.29, 3.08, 0.05], [1.27, 8.14, 4.33], [7.82, 6.94, 4.0], [5.34, 8.51, 7.56], [2.12, 4.55, 9.04], [9.83, 4.08, 1.46], [5.41, 9.5, 1.74], [0.98, 9.31, 7.91], [0.01, 2.69, 3.4], [2.78, 1.33, 0.76], [9.15, 4.06, 8.97], [10.8, 9.84, 5.72], [7.33, 2.57, 3.94], [2.55, 7.51, 6.75], [4.6, 3.6, 1.53], [10.37, 10.78, 9.97], [5.54, 0.98, 0.83], [9.18, 4.52, 3.96], [10.3, 6.83, 5.86], [1.48, 7.73, 0.46], [7.34, 3.13, 6.86], [10.79, 9.96, 3.04], [2.3, 1.06, 3.23], [5.35, 6.54, 5.26], [4.85, 4.09, 4.06], [8.09, 1.16, 8.42], [10.68, 3.96, 6.62], [3.51, 7.44, 9.4], [8.02, 9.14, 6.13], [3.69, 3.18, 6.48], [3.04, 5.66, 0.83], [2.78, 10.32, 5.92], [10.58, 6.81, 2.83], [4.07, 9.97, 10.79], [0.03, 1.21, 1.14], [5.85, 2.83, 9.29], [5.5, 0.9, 6.46], [1.96, 5.07, 6.57], [7.99, 9.57, 3.12], [7.28, 4.45, 2.16], [7.79, 10.02, 0.03], [1.79, 10.28, 10.15], [4.84, 6.74, 2.37], [2.62, 1.65, 8.78], [10.17, 8.78, 0.74], [0.75, 6.79, 9.07], [6.07, 8.32, 10.29], [1.52, 1.84, 5.81], [0.06, 1.9, 8.39], [2.73, 9.31, 2.16], [5.03, 0.99, 3.4], [7.63, 6.4, 9.47], [7.9, 2.1, 1.35], [7.22, 6.49, 6.98], [5.71, 0.1, 9.05], [7.48, 7.29, 1.46], [4.33, 5.67, 7.69], [5.38, 5.29, 10.25], [1.94, 4.06, 2.44], [9.4, 6.21, 0.23], [9.37, 1.14, 6.04], [9.5, 8.34, 9.07], [5.78, 9.16, 4.67]], "Y": [[3.63, 1.38, 5.19], [9.35, 10.76, 1.43], [9.55, 8.36, 4.5], [3.8, 7.87, 0.62], [0.04, 0.74, 4.54]], "Zr": [[8.79, 5.9, 2.23], [0.91, 1.11, 10.14], [3.86, 5.11, 5.71], [0.83, 8.48, 2.3], [5.68, 6.72, 8.95], [6.39, 8.22, 2.95], [6.06, 2.49, 2.33], [0.4, 8.83, 10.0], [8.25, 7.93, 10.7], [9.41, 2.7, 7.45], [3.79, 11.0, 1.91], [1.68, 3.03, 7.37]]}}, "density": {"method": "The volume that VASP's r²SCAN+rVV10 gave after the learned potential's quench.", "known_error": "It was 4% from the measured density (root mean square) in 45 oxide glasses and dense films.", "g_per_cm3": 5.7}, "thermal_conductivity": {"method": "Calculated by the harmonic theory of Allen and Feldman, in r²SCAN+rVV10 without spin, by our plane-wave PAW DFT code. That relaxed the cell's atoms again at its volume, to 0.003 eV/Å, and found its force constants by perturbation theory, at 500 eV and Γ. They were interpolated to 4×4×4 wavevectors, with the long-ranged forces of the Born charges. A mode's diffusivity sums its couplings to the others by the heat flux, and we gave that sum's delta function a Gaussian's standard deviation of 1.1 meV, which is four spacings of the lower half of the modes. The modes have Bose–Einstein statistics, and the structure is frozen at every temperature. Anharmonicity, the long free paths of sound waves, any electrons' heat and a film's interfaces are left out.", "known_error": "It usually reads low, and it failed its check on films. For about 55 bulk oxide glasses at room temperature, it gave a median 0.8 of the measured value, and 0.65 to 1.1 for eight in ten. About a quarter of those were measured as diffusivities, which we multiplied by our own heat capacities. For 19 oxide and nitride films the median was 0.8 too, but that range was 0.5 to 1.6, and it predicted the changes between one laboratory's films no better than assuming none. In–Zn and In–Ga–Zn oxides read 0.45 to 0.75, and no oxide of Hf or Zr could be checked. Other temperatures are nearly unchecked, and the cold values can be much lower still, as Si₃N₄'s was at 100 K.", "at_300_k_w_per_m_k": 0.901, "along_x_y_and_z_at_300_k_w_per_m_k": [0.905, 0.912, 0.887], "by_temperature_w_per_m_k": {"100 K": 0.445, "150 K": 0.624, "200 K": 0.751, "250 K": 0.84, "300 K": 0.901, "400 K": 0.976, "500 K": 1.02, "600 K": 1.04}}, "dielectric_response": {"method": "Perturbation theory in r²SCAN+rVV10 by our DFT code, on a shifted 2×2×2 mesh, with the ions' part from the harmonic modes at Γ. One soft mode can dominate that part in a cell.", "known_error": "These weren't themselves checked against measurements. In 356 oxide cells both constants were a median 2% above those of a method in VASP, whose static constant erred by about 25% against measured oxides. That one was 1.6 to 1.8 times too high for five of nine films with much La or Zr, and only 0.4 to 0.6 of the four highest measured constants, those of Nb₂O₅, SrTa₂O₆, LaLuO₃ and a bismuth borate.", "electronic_dielectric_constant": 4.59, "static_dielectric_constant": 23.1, "mean_born_charges_e": {"La": 4.32, "Nb": 5.79, "O": -2.55, "Y": 4.0, "Zr": 5.05}}, "run_times": ["r²SCAN+rVV10 relaxation, perturbation theory with a field and Allen–Feldman sums in our DFT code (99 atoms): 500 s on 16 vCPUs (AMD EPYC)."]}